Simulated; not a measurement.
{"series": "Wet etching by HCl, with 3 further water molecules: MO₂(OH)–OMO₂OH", "what_changes": "the element M", "about": "These values are gathered from the members' own records, and the series may have further members that aren't given here. A pair of members is compared in the methods that have both. The methods disagree on it if two put it in opposite orders, each by more than any stated margin, and it's otherwise too close to tell if one is within that margin. Signs are counted likewise. A percentage is null where the mean size is within the margin. Agreement between methods doesn't show that they're right.", "quantities": [{"quantity": "the free-energy barrier at 25 °C, in kJ/mol, as the largest rise from the separate reactants, their complex or an intermediate", "methods_and_checks": ["Each cluster is a free molecule, whose name gives the bond that breaks after a dash, or as atoms 1 and 2 of its SMILES, and one step's rate isn't a film's etch rate. The functionals' values are def2-TZVPD single points by PySCF 2.15.1, in SMD water unless another continuum is named, on B3LYP-D4's structures, which a learned potential proposed, and with B3LYP-D4's vibrations. Any CCSD(T) is Psi4 1.11's DLPNO, with MP2's correction to the basis limit and ωB97M-V's solvation. The separate reactants are the cluster alone, and the etchant with its waters, each at 1 mol/L but for water, which is pure. Every method's barrier is along the path whose top is the lowest found by ωB97M-V, though it may start from a minimum beside that path, and every method's highest free energy is on that same path, which needn't be the lowest by the other methods. These calculations missed their check against measurements. ωB97M-V's barriers are 13 kJ/mol (17%) off on average for molecules in water, and order 49 of 53 clearly different pairs rightly, but its differences are about as far off as the measured ones are large. Against films' etch rates it's 27 kJ/mol (30%) off for Si, Ge and their compounds, and 44 (54%) too low for metals' oxides. It orders only 24 of 35 clear pairs of films rightly, and wrongly makes nitride faster than silica in dilute HF, and Ge slower than Si in H₂O₂.", "A metal starts with at most four neighbours here, fewer than it has in many solids, and so may react far more easily than its film. Its levels include its uptake of water, which is taken to be fast, so they aren't like for like with a nonmetal's. It can take up only the case's own few waters, which it shares with any second metal, so it may still have too few.", "The etchant's parts start together, and the cost of bringing them together from a dilute bath is left out."], "members": [{"member": "MoO₂(OH)–OMoO₂OH", "note": "Binding first. Its zero leaves out the coming together of Cl⁻ and H₃O⁺ from a dilute bath, whose free energy is +22 kJ/mol by ωB97M-V at 1 mol/L, from three waters round each.", "ωB97M-V": 40.7, "PBE0-D3(BJ)": 44.4, "r²SCAN-D4": 34.7, "LC-ωPBE-D3(BJ)": 44.0, "ωB97M-V in C-PCM": 30.6}, {"member": "WO₂(OH)–OWO₂OH", "note": "Binding first. Its zero leaves out the coming together of Cl⁻ and H₃O⁺ from a dilute bath, whose free energy is +22 kJ/mol by ωB97M-V at 1 mol/L, from three waters round each.", "ωB97M-V": 46.7, "PBE0-D3(BJ)": 43.6, "r²SCAN-D4": 46.8, "LC-ωPBE-D3(BJ)": 45.7, "ωB97M-V in C-PCM": 50.7}], "agreement": {"margin": 4.0, "all methods": {"on_each_member's_sign": {"agree": 2, "disagree": 0}, "on_each_pair's_order": {"agree": 0, "disagree": 0, "too_close_to_tell": 1}}, "PBE0-D3(BJ) against ωB97M-V": {"on_each_member's_sign": {"agree": 2, "disagree": 0}, "on_each_pair's_order": {"agree": 0, "disagree": 0, "too_close_to_tell": 1}, "mean_difference": 0.3, "mean_absolute_difference_as_percent_of_the_mean_size": 7.8, "mean_absolute_difference_in_changes_between_members_as_percent_of_their_mean_size": 113.3}, "r²SCAN-D4 against ωB97M-V": {"on_each_member's_sign": {"agree": 2, "disagree": 0}, "on_each_pair's_order": {"agree": 1, "disagree": 0}, "mean_difference": -2.95, "mean_absolute_difference_as_percent_of_the_mean_size": 7.0, "mean_absolute_difference_in_changes_between_members_as_percent_of_their_mean_size": 101.7}, "LC-ωPBE-D3(BJ) against ωB97M-V": {"on_each_member's_sign": {"agree": 2, "disagree": 0}, "on_each_pair's_order": {"agree": 0, "disagree": 0, "too_close_to_tell": 1}, "mean_difference": 1.15, "mean_absolute_difference_as_percent_of_the_mean_size": 4.9, "mean_absolute_difference_in_changes_between_members_as_percent_of_their_mean_size": 71.7}, "ωB97M-V in C-PCM against ωB97M-V": {"on_each_member's_sign": {"agree": 2, "disagree": 0}, "on_each_pair's_order": {"agree": 1, "disagree": 0}, "mean_difference": -3.05, "mean_absolute_difference_as_percent_of_the_mean_size": 16.1, "mean_absolute_difference_in_changes_between_members_as_percent_of_their_mean_size": 235.0}}}, {"quantity": "the path's highest free energy above the separate reactants at 25 °C, in kJ/mol", "methods_and_checks": ["Each cluster is a free molecule, whose name gives the bond that breaks after a dash, or as atoms 1 and 2 of its SMILES, and one step's rate isn't a film's etch rate. The functionals' values are def2-TZVPD single points by PySCF 2.15.1, in SMD water unless another continuum is named, on B3LYP-D4's structures, which a learned potential proposed, and with B3LYP-D4's vibrations. Any CCSD(T) is Psi4 1.11's DLPNO, with MP2's correction to the basis limit and ωB97M-V's solvation. The separate reactants are the cluster alone, and the etchant with its waters, each at 1 mol/L but for water, which is pure. Every method's barrier is along the path whose top is the lowest found by ωB97M-V, though it may start from a minimum beside that path, and every method's highest free energy is on that same path, which needn't be the lowest by the other methods. These calculations missed their check against measurements. ωB97M-V's barriers are 13 kJ/mol (17%) off on average for molecules in water, and order 49 of 53 clearly different pairs rightly, but its differences are about as far off as the measured ones are large. Against films' etch rates it's 27 kJ/mol (30%) off for Si, Ge and their compounds, and 44 (54%) too low for metals' oxides. It orders only 24 of 35 clear pairs of films rightly, and wrongly makes nitride faster than silica in dilute HF, and Ge slower than Si in H₂O₂.", "A metal starts with at most four neighbours here, fewer than it has in many solids, and so may react far more easily than its film. Its levels include its uptake of water, which is taken to be fast, so they aren't like for like with a nonmetal's. It can take up only the case's own few waters, which it shares with any second metal, so it may still have too few.", "The etchant's parts start together, and the cost of bringing them together from a dilute bath is left out."], "members": [{"member": "MoO₂(OH)–OMoO₂OH", "ωB97M-V": 21.7, "PBE0-D3(BJ)": 35.0, "r²SCAN-D4": 20.5, "LC-ωPBE-D3(BJ)": 27.5, "ωB97M-V in C-PCM": -10.8}, {"member": "WO₂(OH)–OWO₂OH", "ωB97M-V": -6.8, "PBE0-D3(BJ)": 12.3, "r²SCAN-D4": 0.2, "LC-ωPBE-D3(BJ)": -7.4, "ωB97M-V in C-PCM": -42.6}], "agreement": {"margin": 4.0, "all methods": {"on_each_member's_sign": {"agree": 0, "disagree": 2}, "on_each_pair's_order": {"agree": 1, "disagree": 0}}, "PBE0-D3(BJ) against ωB97M-V": {"on_each_member's_sign": {"agree": 1, "disagree": 1}, "on_each_pair's_order": {"agree": 1, "disagree": 0}, "mean_difference": 16.2, "mean_absolute_difference_as_percent_of_the_mean_size": 113.7, "mean_absolute_difference_in_changes_between_members_as_percent_of_their_mean_size": 20.4}, "r²SCAN-D4 against ωB97M-V": {"on_each_member's_sign": {"agree": 1, "disagree": 0, "too_close_to_tell": 1}, "on_each_pair's_order": {"agree": 1, "disagree": 0}, "mean_difference": 2.9, "mean_absolute_difference_as_percent_of_the_mean_size": 28.8, "mean_absolute_difference_in_changes_between_members_as_percent_of_their_mean_size": 28.8}, "LC-ωPBE-D3(BJ) against ωB97M-V": {"on_each_member's_sign": {"agree": 2, "disagree": 0}, "on_each_pair's_order": {"agree": 1, "disagree": 0}, "mean_difference": 2.6, "mean_absolute_difference_as_percent_of_the_mean_size": 22.5, "mean_absolute_difference_in_changes_between_members_as_percent_of_their_mean_size": 22.5}, "ωB97M-V in C-PCM against ωB97M-V": {"on_each_member's_sign": {"agree": 1, "disagree": 1}, "on_each_pair's_order": {"agree": 1, "disagree": 0}, "mean_difference": -34.2, "mean_absolute_difference_as_percent_of_the_mean_size": 239.6, "mean_absolute_difference_in_changes_between_members_as_percent_of_their_mean_size": 11.6}}}, {"quantity": "the free energy of the whole reaction with the neutral reagent, between separate molecules with no explicit water at 25 °C, in kJ/mol", "methods_and_checks": ["Each cluster is a free molecule, whose name gives the bond that breaks after a dash, or as atoms 1 and 2 of its SMILES, and one step's rate isn't a film's etch rate. The functionals' values are def2-TZVPD single points by PySCF 2.15.1, in SMD water unless another continuum is named, on B3LYP-D4's structures, which a learned potential proposed, and with B3LYP-D4's vibrations. Any CCSD(T) is Psi4 1.11's DLPNO, with MP2's correction to the basis limit and ωB97M-V's solvation. The separate reactants are the cluster alone, and the etchant with its waters, each at 1 mol/L but for water, which is pure.", "Against eight measured equilibria, ωB97M-V's net reactions are 28 kJ/mol (109%) too favourable for the four in which HF replaces a borate's OH, and 6 (47%) off on average for the rest."], "members": [{"member": "MoO₂(OH)–OMoO₂OH", "ωB97M-V": -11.8, "PBE0-D3(BJ)": -12.9, "r²SCAN-D4": -12.8, "LC-ωPBE-D3(BJ)": -4.0, "CCSD(T)": -7.6, "ωB97M-V in C-PCM": -15.2}, {"member": "WO₂(OH)–OWO₂OH", "ωB97M-V": -2.6, "PBE0-D3(BJ)": -6.2, "r²SCAN-D4": -5.7, "LC-ωPBE-D3(BJ)": 3.3, "CCSD(T)": 2.2, "ωB97M-V in C-PCM": -10.2}], "agreement": {"margin": 4.0, "all methods": {"on_each_member's_sign": {"agree": 0, "disagree": 0, "too_close_to_tell": 2}, "on_each_pair's_order": {"agree": 1, "disagree": 0}}, "PBE0-D3(BJ) against ωB97M-V": {"on_each_member's_sign": {"agree": 1, "disagree": 0, "too_close_to_tell": 1}, "on_each_pair's_order": {"agree": 1, "disagree": 0}, "mean_difference": -2.35, "mean_absolute_difference_as_percent_of_the_mean_size": 32.6, "mean_absolute_difference_in_changes_between_members_as_percent_of_their_mean_size": 27.2}, "r²SCAN-D4 against ωB97M-V": {"on_each_member's_sign": {"agree": 1, "disagree": 0, "too_close_to_tell": 1}, "on_each_pair's_order": {"agree": 1, "disagree": 0}, "mean_difference": -2.05, "mean_absolute_difference_as_percent_of_the_mean_size": 28.5, "mean_absolute_difference_in_changes_between_members_as_percent_of_their_mean_size": 22.8}, "LC-ωPBE-D3(BJ) against ωB97M-V": {"on_each_member's_sign": {"agree": 0, "disagree": 0, "too_close_to_tell": 2}, "on_each_pair's_order": {"agree": 1, "disagree": 0}, "mean_difference": 6.85, "mean_absolute_difference_as_percent_of_the_mean_size": 95.1, "mean_absolute_difference_in_changes_between_members_as_percent_of_their_mean_size": 20.7}, "CCSD(T) against ωB97M-V": {"on_each_member's_sign": {"agree": 1, "disagree": 0, "too_close_to_tell": 1}, "on_each_pair's_order": {"agree": 1, "disagree": 0}, "mean_difference": 4.5, "mean_absolute_difference_as_percent_of_the_mean_size": 62.5, "mean_absolute_difference_in_changes_between_members_as_percent_of_their_mean_size": 6.5}, "ωB97M-V in C-PCM against ωB97M-V": {"on_each_member's_sign": {"agree": 1, "disagree": 0, "too_close_to_tell": 1}, "on_each_pair's_order": {"agree": 1, "disagree": 0}, "mean_difference": -5.5, "mean_absolute_difference_as_percent_of_the_mean_size": 76.4, "mean_absolute_difference_in_changes_between_members_as_percent_of_their_mean_size": 45.7}}}]}